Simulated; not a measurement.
{"formula": "V2F7", "space_group": "C2/c", "property": "magnetic ordering temperature, exchange couplings and magnons", "method": {"name": "r²SCAN+U (U = 1 eV on V) fit to collinear orders' energies, with a classical Monte Carlo", "program": "The DFT code and UppASD 6.0.2", "known_error": "On oxides and fluorides with a U it was mostly too low, and came within a quarter of the measured ordering temperature for 7 of 9 in our first test but only 1 of 11 in a second, where it gave 0.1 to 2 times the measured one, and it was far too high for a ferromagnetic iodide."}, "notes": ["The couplings are from the energies of collinear orders, with the relaxed crystal held. 25 runs were made, in cells of up to 36 atoms. The k-meshes have 24 to 48 points.", "The magnons are from linear spin-wave theory without anisotropy.", "The Curie–Weiss temperature is much rougher than an ordering temperature, and can have the wrong sign where couplings compete.", "A coupling's neighbours are the number of such pairs that an atom of its first site has, on average.", "With a U the couplings and magnons may still be too strong. Classical spins order too low, which can hide that in the temperature.", "An element's sites are numbered as they come in the structure.", "The remaining notes are on the crystal's structure and ground state.", "In our tests on five chlorides and bromides, the gap in r²SCAN with a U was up to 1.5 eV too narrow. We have tested no fluoride, whose gap may be several eV too narrow.", "r²SCAN+U can choose the wrong magnetic order, or give one to a crystal that really has none.", "With a U, an order of the d orbitals can distort a crystal far more than it really does."], "structure": {"cell": {"a": 12.975, "b": 6.544, "c": 7.307, "beta": 123.98}, "sites": [["V", "4a", 0, 0, 0], ["V", "4c", 0.25, 0.25, 0], ["F", "4e", 0, 0.0992, 0.25], ["F", "8f", 0.1229, 0.2018, 0.0545], ["F", "8f", 0.1312, 0.1923, 0.6933], ["F", "8f", 0.2098, 0.4932, 0.4532]], "relaxed_in": "r²SCAN+U (U = 1 eV on V)", "starting_structure": "a calculated one from the Materials Project"}, "values": {"neel_temperature_K": 20, "mean_field_temperature_K": 35, "curie_weiss_temperature_K": 10, "model_keeps_the_order": true, "magnon_bandwidth_meV": 23, "fastest_magnon_speed_km_per_s": 2.8, "slowest_magnon_speed_km_per_s": 1.2, "mean_spins_with_what_they_induce_μB": {"V2": 1.0, "V1": 2.0}, "chief_couplings": [{"pair": "V2–V1", "distance_Å": 3.64, "neighbours": 2, "spins": "parallel", "J_meV": 2.67}, {"pair": "V2–V1", "distance_Å": 3.64, "neighbours": 2, "spins": "opposed", "J_meV": -2.26}, {"pair": "V2–V1", "distance_Å": 5.88, "neighbours": 2, "spins": "parallel", "J_meV": 0.1}, {"pair": "V2–V1", "distance_Å": 6.33, "neighbours": 2, "spins": "parallel", "J_meV": -0.1}, {"pair": "V1–V1", "distance_Å": 3.65, "neighbours": 2, "spins": "opposed", "J_meV": 0.96}, {"pair": "V1–V1", "distance_Å": 6.3, "neighbours": 4, "spins": "opposed", "J_meV": 0.03}, {"pair": "V1–V1", "distance_Å": 6.54, "neighbours": 2, "spins": "parallel", "J_meV": 0.07}, {"pair": "V2–V2", "distance_Å": 4.9, "neighbours": 4, "spins": "opposed", "J_meV": 0.09}, {"pair": "V2–V2", "distance_Å": 5.38, "neighbours": 2, "spins": "opposed", "J_meV": 0.07}, {"pair": "V2–V2", "distance_Å": 7.27, "neighbours": 4, "spins": "parallel", "J_meV": 0.11}]}, "ground_state": {"method": "r²SCAN+U", "program": "dft", "energy_above_hull_meV_per_atom": 7, "magnetic_order": "antiferromagnetic"}, "notes_on_the_results": {"notes": ["They are fitted to E = −Σ J e·e over pairs of unit vectors, so a positive J favours parallel spins. There are 16 couplings, out to 7.3 Å, which take in those of longer bonds. Of the couplings, 5 are too small to tell from none, and taken as none. The fit misses the energies by 0.04 meV per spin, where those energies span 9.9 meV per spin.", "All of one atom's couplings add up to: V2 +9.81, V1 +7.95 meV. In such a sum each counts as positive where it favours this order. In the model, parallel spins lie 3.2 meV per spin above this order, with the structure held.", "In the model this order is stable against every small turn, so no spiral, canting or other order lies lower.", "With the same couplings, quantum spins that all had one S would have mean-field and Curie–Weiss temperatures (S + 1)/S times as large as these classical ones. But the model's moments differ in size, and if the real spins do too, no such factor holds.", "The remaining notes are on the crystal's structure and ground state.", "The crystal's relaxation began in space group Imma with 18 atoms in the primitive cell, and didn't keep that symmetry."]}, "run_times": {"this_property": ["r²SCAN+U single point, 23 runs (spin-polarised): from 13 s (18 atoms, 48 k-points) to 59 s (36 atoms, 24 k-points) on 16 vCPUs (AMD EPYC), summing to 11 min.", "r²SCAN+U single point, 2 runs (18 atoms, 48 k-points, spin-polarised): 20 to 25 s each on 4 vCPUs (AMD EPYC).", "UppASD, classical Heisenberg Monte Carlo temperature scan with the model's ground state and spin waves (4 spins and 34 couplings per cell, supercells of some thousands of spins): 19 s on 16 vCPUs (AMD EPYC).", "Together these used 3.0 vCPU-hours."]}}